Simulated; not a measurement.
{"series": "Ions by the loss of Cl from TaClₙI, in the gas", "what_changes": "the number of Cl ligands, n", "about": "These values are gathered from the members' own records, and the series may have further members that aren't given here. A pair of members is compared in the methods that have both. The methods disagree on it if two put it in opposite orders, each by more than any stated margin, and it's otherwise too close to tell if one is within that margin. Signs are counted likewise. A percentage is null where the mean size is within the margin. Agreement between methods doesn't show that they're right.", "quantities": [{"quantity": "the threshold at 0 K of dissociative attachment, with the electron on what is lost, in eV", "methods_and_checks": ["A threshold is the least energy that an electron has to bring for the parts at rest, with no barrier or resonance calculated, and a negative one means that the step gives out energy. Single points in PySCF, in a triple-zeta basis with diffuse functions (quadruple zeta for CCSD(T)), on ωB97X-D3(BJ) structures, with a shared spin–orbit shift and, unless the value is vertical, zero-point energy. A member may never have been made. Each ion has the lowest form that any start reached. Other isomers weren't searched for, and may lie lower. Thresholds of attachment aren't checked against measurements."], "members": [{"member": "e⁻ + TaCl2I → TaClI + Cl⁻", "note": "The singlet of TaCl2I lies too close to its triplet to be sure of its spin. The doublet of TaClI lies too close to its quartet to be sure of its spin.", "ωB97M-V": 1.28, "PBE0-D3(BJ)": 1.27, "r²SCAN-D4": 1.31, "B2GP-PLYP-D3(BJ)": 1.31, "CCSD(T)": 1.21}, {"member": "e⁻ + TaCl3I → TaCl2I + Cl⁻", "note": "The singlet of TaCl2I lies too close to its triplet to be sure of its spin.", "ωB97M-V": 0.84, "PBE0-D3(BJ)": 0.92, "r²SCAN-D4": 0.96, "B2GP-PLYP-D3(BJ)": 1.02, "CCSD(T)": 0.86}, {"member": "e⁻ + TaCl4I → TaCl3I + Cl⁻", "ωB97M-V": -0.13, "PBE0-D3(BJ)": 0.07, "r²SCAN-D4": 0.15, "B2GP-PLYP-D3(BJ)": 0.19, "CCSD(T)": 0.02}], "agreement": {"margin": 0.05, "all methods": {"on_each_member's_sign": {"agree": 2, "disagree": 1}, "on_each_pair's_order": {"agree": 3, "disagree": 0}}, "PBE0-D3(BJ) against ωB97M-V": {"on_each_member's_sign": {"agree": 2, "disagree": 1}, "on_each_pair's_order": {"agree": 3, "disagree": 0}, "mean_difference": 0.09, "mean_absolute_difference_as_percent_of_the_mean_size": 12.9, "mean_absolute_difference_in_changes_between_members_as_percent_of_their_mean_size": 14.9}, "r²SCAN-D4 against ωB97M-V": {"on_each_member's_sign": {"agree": 2, "disagree": 1}, "on_each_pair's_order": {"agree": 3, "disagree": 0}, "mean_difference": 0.143, "mean_absolute_difference_as_percent_of_the_mean_size": 19.1, "mean_absolute_difference_in_changes_between_members_as_percent_of_their_mean_size": 17.7}, "B2GP-PLYP-D3(BJ) against ωB97M-V": {"on_each_member's_sign": {"agree": 2, "disagree": 1}, "on_each_pair's_order": {"agree": 3, "disagree": 0}, "mean_difference": 0.177, "mean_absolute_difference_as_percent_of_the_mean_size": 23.6, "mean_absolute_difference_in_changes_between_members_as_percent_of_their_mean_size": 20.6}, "CCSD(T) against ωB97M-V": {"on_each_member's_sign": {"agree": 2, "disagree": 0, "too_close_to_tell": 1}, "on_each_pair's_order": {"agree": 3, "disagree": 0}, "mean_difference": 0.0333, "mean_absolute_difference_as_percent_of_the_mean_size": 10.7, "mean_absolute_difference_in_changes_between_members_as_percent_of_their_mean_size": 15.6}}}, {"quantity": "the threshold at 0 K of dissociative ionisation, in eV", "methods_and_checks": ["A threshold is the least energy that an electron has to bring for the parts at rest, with no barrier or resonance calculated, and a negative one means that the step gives out energy. Single points in PySCF, in a triple-zeta basis with diffuse functions (quadruple zeta for CCSD(T)), on ωB97X-D3(BJ) structures, with a shared spin–orbit shift and, unless the value is vertical, zero-point energy. A member may never have been made. Each ion has the lowest form that any start reached. Other isomers weren't searched for, and may lie lower. The check that follows covers only the members that are marked as within it. On 16 measured thresholds of dissociative ionisation (of halomethanes, three hydrides and three carbonyls), ωB97M-V is off by a mean of 0.25 eV (2.1%), which passes the limit of 3% that was set beforehand, as do its trends."], "members": [{"member": "e⁻ + TaCl3I → TaCl2I⁺ + Cl + 2 e⁻", "ωB97M-V": 11.85, "PBE0-D3(BJ)": 11.77, "r²SCAN-D4": 11.76, "B2GP-PLYP-D3(BJ)": 11.72, "CCSD(T)": 11.67}, {"member": "e⁻ + TaCl4I → TaCl3I⁺ + Cl + 2 e⁻", "ωB97M-V": 10.61, "PBE0-D3(BJ)": 10.57, "r²SCAN-D4": 10.59, "B2GP-PLYP-D3(BJ)": 10.53, "CCSD(T)": 10.51}], "agreement": {"margin": 0.05, "all methods": {"on_each_member's_sign": {"agree": 2, "disagree": 0}, "on_each_pair's_order": {"agree": 1, "disagree": 0}}, "PBE0-D3(BJ) against ωB97M-V": {"on_each_member's_sign": {"agree": 2, "disagree": 0}, "on_each_pair's_order": {"agree": 1, "disagree": 0}, "mean_difference": -0.06, "mean_absolute_difference_as_percent_of_the_mean_size": 0.5, "mean_absolute_difference_in_changes_between_members_as_percent_of_their_mean_size": 3.2}, "r²SCAN-D4 against ωB97M-V": {"on_each_member's_sign": {"agree": 2, "disagree": 0}, "on_each_pair's_order": {"agree": 1, "disagree": 0}, "mean_difference": -0.055, "mean_absolute_difference_as_percent_of_the_mean_size": 0.5, "mean_absolute_difference_in_changes_between_members_as_percent_of_their_mean_size": 5.6}, "B2GP-PLYP-D3(BJ) against ωB97M-V": {"on_each_member's_sign": {"agree": 2, "disagree": 0}, "on_each_pair's_order": {"agree": 1, "disagree": 0}, "mean_difference": -0.105, "mean_absolute_difference_as_percent_of_the_mean_size": 0.9, "mean_absolute_difference_in_changes_between_members_as_percent_of_their_mean_size": 4.0}, "CCSD(T) against ωB97M-V": {"on_each_member's_sign": {"agree": 2, "disagree": 0}, "on_each_pair's_order": {"agree": 1, "disagree": 0}, "mean_difference": -0.14, "mean_absolute_difference_as_percent_of_the_mean_size": 1.2, "mean_absolute_difference_in_changes_between_members_as_percent_of_their_mean_size": 6.5}}}, {"quantity": "the threshold at 0 K of dissociative attachment, with the electron on what remains, in eV", "methods_and_checks": ["A threshold is the least energy that an electron has to bring for the parts at rest, with no barrier or resonance calculated, and a negative one means that the step gives out energy. Single points in PySCF, in a triple-zeta basis with diffuse functions (quadruple zeta for CCSD(T)), on ωB97X-D3(BJ) structures, with a shared spin–orbit shift and, unless the value is vertical, zero-point energy. A member may never have been made. Each ion has the lowest form that any start reached. Other isomers weren't searched for, and may lie lower. Thresholds of attachment aren't checked against measurements."], "members": [{"member": "e⁻ + TaCl3I → TaCl2I⁻ + Cl", "ωB97M-V": 2.79, "PBE0-D3(BJ)": 2.82, "r²SCAN-D4": 2.97, "B2GP-PLYP-D3(BJ)": 3.02, "CCSD(T)": 2.78}, {"member": "e⁻ + TaCl4I → TaCl3I⁻ + Cl", "ωB97M-V": 1.32, "PBE0-D3(BJ)": 1.61, "r²SCAN-D4": 1.81, "B2GP-PLYP-D3(BJ)": 1.79, "CCSD(T)": 1.54}], "agreement": {"margin": 0.05, "all methods": {"on_each_member's_sign": {"agree": 2, "disagree": 0}, "on_each_pair's_order": {"agree": 1, "disagree": 0}}, "PBE0-D3(BJ) against ωB97M-V": {"on_each_member's_sign": {"agree": 2, "disagree": 0}, "on_each_pair's_order": {"agree": 1, "disagree": 0}, "mean_difference": 0.16, "mean_absolute_difference_as_percent_of_the_mean_size": 7.8, "mean_absolute_difference_in_changes_between_members_as_percent_of_their_mean_size": 17.7}, "r²SCAN-D4 against ωB97M-V": {"on_each_member's_sign": {"agree": 2, "disagree": 0}, "on_each_pair's_order": {"agree": 1, "disagree": 0}, "mean_difference": 0.335, "mean_absolute_difference_as_percent_of_the_mean_size": 16.3, "mean_absolute_difference_in_changes_between_members_as_percent_of_their_mean_size": 21.1}, "B2GP-PLYP-D3(BJ) against ωB97M-V": {"on_each_member's_sign": {"agree": 2, "disagree": 0}, "on_each_pair's_order": {"agree": 1, "disagree": 0}, "mean_difference": 0.35, "mean_absolute_difference_as_percent_of_the_mean_size": 17.0, "mean_absolute_difference_in_changes_between_members_as_percent_of_their_mean_size": 16.3}, "CCSD(T) against ωB97M-V": {"on_each_member's_sign": {"agree": 2, "disagree": 0}, "on_each_pair's_order": {"agree": 1, "disagree": 0}, "mean_difference": 0.105, "mean_absolute_difference_as_percent_of_the_mean_size": 5.6, "mean_absolute_difference_in_changes_between_members_as_percent_of_their_mean_size": 15.6}}}]}